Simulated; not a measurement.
{"formula": "BiAlCrO6", "space_group": "P4_2nm", "property": "magnetic ground state among collinear orders", "method": {"name": "r²SCAN", "program": "dft", "known_error": "On insulators without a U in our tests, it told rightly whether a magnet has a net moment or is an antiferromagnet in 124 of 135, missed measured ordered moments by 0.4 μB on average, and gave an order to 9 of 22 that really have none. Its competing phases and elements may have used any of our builds. Put on one zero, their energies agreed within 0.13 meV per atom in nine of ten, but about one magnetic run in fifty ended in another state."}, "notes": ["The moments are spins alone, and a site's is that within a sphere whose radius is about 0.4 of its atom's shortest bond.", "A label such as O2 counts that element's sites, in the structure's order.", "The values with spin–orbit coupling rest on a further run, with no atom moved and the spins started along c. All the others leave it out."], "caution": "Some of these results are doubtful; see the notes after them.", "values": {"magnetic_order": "antiferromagnetic", "kind_of_order_is_decided_in_this_method": true, "net_moment_μB_per_formula_unit": 0.0, "site_moments_μB": {"Cr": [1.67, -1.67], "O2": [0.05, -0.05]}, "with_spin_orbit": {"sizes_of_spin_moments_μB": {"Cr": 1.67}}, "without_it_on_the_same_k_points": {"sizes_of_spin_moments_μB": {"Cr": 1.67}}, "list_of_orders": [{"order": "the ground state's order (spins opposed in all of the Cr–Cr pairs at 4.56 Å and half at 5.59 Å)", "energy_meV_per_magnetic_atom": -14.5}, {"order": "spins opposed in half of the Cr–Cr pairs at 4.56 Å and half at 5.59 Å", "energy_meV_per_magnetic_atom": -11.0}, {"order": "spins opposed in none of the Cr–Cr pairs at 4.56 Å and all at 5.59 Å", "energy_meV_per_magnetic_atom": -9.6}, {"order": "spins opposed in none of the Cr–Cr pairs at 4.56 Å and half at 5.59 Å", "energy_meV_per_magnetic_atom": -5.2}, {"order": "parallel spins", "energy_meV_per_magnetic_atom": 0}]}, "structure": {"cell": {"a": 4.56, "c": 9.142}, "sites": [["Bi", "2a", 0, 0, 0], ["Al", "2a", 0, 0, 0.3347], ["Cr", "2a", 0, 0, 0.6682], ["O", "4c", 0.1783, 0.1783, 0.4993], ["O", "4c", 0.206, 0.206, 0.1798], ["O", "4c", 0.2043, 0.2043, 0.8205]], "relaxed_in": "r²SCAN", "starting_structure": "a calculated one from the Alexandria database"}, "ground_state": {"method": "r²SCAN", "program": "dft", "energy_above_hull_meV_per_atom": 158}, "notes_on_the_results": {"notes": ["By their coarse meshes of k-points, the list's energies can be several meV off.", "Spins are opposed in all of the Cr–Cr pairs at 4.56 Å and in half at 5.59 Å. The spins form (111) layers 1.5 Å apart, two up and two down.", "This is the lowest state found from 13 collinear starts. The list's distances and energies, per Cr, are from rougher runs with fewer k-points, on the structure relaxed from parallel spins. With the two compared states relaxed and with the full k-points, this state lies 14.7 meV per Cr below parallel spins. The list leaves out further states, from −7.9 up.", "The ground state's band edges weren't searched for again with spin–orbit coupling, so its gap with that may be too wide.", "Without a U, the gap in r²SCAN of a compound with moments on an open d shell can be several times too narrow."]}}